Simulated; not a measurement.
{"property": "adsorption energy", "adsorbate": "ClF3", "adsorbate_name": "chlorine trifluoride", "adsorbate_formula": "ClF3", "surface": "bare bixbyite Y₂O₃(111)", "series": ["Adsorption of fluorinating gases on bare bixbyite Y₂O₃(111), changing the gas", "Adsorption of the compounds MF3 on bare bixbyite Y₂O₃(111), changing the central atom M", "Adsorption of ClF3 on bare oxides, changing the oxide", "Adsorption of ClF3 on bixbyite Y₂O₃(111), changing how the surface is ended"], "definition": "The energy of the slab with one adsorbate, less those of the relaxed clean slab and the free adsorbate, so that a negative one means binding. It has no zero-point, thermal or spin–orbit term.", "method": "Plane-wave PAW DFT, with a dipole correction and Gaussian smearing of 0.01 eV, extrapolated to none. r²SCAN+rVV10 relaxed the slabs at a cutoff of 570 eV with the Γ point. rev-vdW-DF2, RPBE-D3 and HSE06-D3 are self-consistent single points on those structures, at 510 eV. D3 is the dftd3 library's, with zero damping for RPBE and Becke–Johnson damping for HSE06. The free adsorbate is in a box, at Γ. The DFT code's cutoffs are the middle of a smooth edge, and its single points have its search for lower electronic states. Its runs with the adsorbate are spin-polarised, with a free moment. This state may have a partly filled band, so it and the clean slab also had single points with a Γ-centred 3×3 mesh. Those move its energy in r²SCAN+rVV10 only by 0.03 eV (1% of the first value), and the first mesh's values are kept.", "slab": "The slab was cut from the bulk crystal, with 3 trilayers, of which the lowest is held. Its back is bare and relaxed. Its cell has 72 O and 48 Y, and one adsorbate on one side, which is 0.52 per nm².", "search": "The learned potential PET-MAD with D3 and another learned potential proposed poses from 208 starts and 48 further moves. DFT took a few steps in 15 trials, and went on to relax 6. The search was for the whole molecule, and didn't look for its reactions, whose products may lie much lower. Starts were put in contact, so a barrier may lie between the gas and a structure here.", "known_errors": "Against 25 measured energies of small molecules on bare MgO, TiO₂ and ZnO, r²SCAN+rVV10 passed our check. It missed them by 0.12 eV on average (20% of their mean), always binding too strongly, and changes between like cases by 0.08 eV (23%). The other methods' errors in the energies were 9% in rev-vdW-DF2, 17% in RPBE-D3, 24% in HSE06-D3 and 19% in ωB97M-V. None of those adsorbates split or took the slab's atoms, so this case counts as unchecked. In 76 adsorptions of molecules on silicon and, less often, its oxide and nitride, mostly weak ones, the mean differences from our values corrected to CCSD(T) were 8% (0.05 eV) for r²SCAN+rVV10, 10% for rev-vdW-DF2, 12% for ωB97M-V, 15% for RPBE-D3 and 17% for HSE06-D3. In 70 random cases, two searches that were at least as thorough as this one differed by over 0.05 eV in five (by up to 1.2 eV, or about 50%), and in a sixth only one of them found a minimum with the molecule whole. So a lower structure is missed in a few per cent or more. In 25 cases, 1.3 to 2 times the area moved the energy by 0.02 eV on average (1%), and 0.19 at most. In 27 cases on nine crystalline faces, a slab half as thick again moved it by 0.01 eV on average (1%) and 0.08 at most, but on rutile TiO₂(110) the thickness moved it by up to 0.3 eV (12%).", "doubts": ["Some of these results are doubtful; see the notes after them."], "outcome": "No start stayed whole when DFT relaxed it, even one that began with no bond to the surface, so there is no value for the whole adsorbate. The rest is for the lowest product of those starts or of the same at other sites, which needn't be the lowest that there is.", "energy_of_that_product_eV": {"r²SCAN+rVV10": -4.78, "rev-vdW-DF2": -4.54, "RPBE-D3": -4.3, "HSE06-D3": -3.79}, "agreement": "The 4 functionals agree on the sign. They span 0.99 eV, or 21% of r²SCAN+rVV10's value.", "in_r²SCAN+rVV10": {"geometry": {"about": "A bond here is a distance within 0.4 Å of the sum of two covalent radii, or 0.3 Å with H.", "binding": "It is split into ClF2 (bonded to the surface's Y) and F (bonded to the surface's Y). Within the adsorbate 1 Cl–F bond opened.", "bonds_to_the_surface": {"adsorbate F (which had bonds to 1 Cl) to surface Y (which had bonds to 5 O)": {"ang": [2.29, 2.33, 2.4, 2.43], "bond_index_ICOBI": [0.34, 0.31, 0.24, 0.21]}, "adsorbate Cl (which had bonds to 3 F) to surface Y (which had bonds to 5 O)": {"ang": [2.84], "bond_index_ICOBI": [0.21]}}, "height_of_its_lowest_F_over_the_outermost_O_ang": 0.31, "its_most_changed_bonds_free_and_adsorbed_ang": {"Cl–F": [[1.713, 1.909], [1.713, 1.844]]}, "largest_move_in_the_slab_but_for_H_ang": {"Y": 0.35}, "shortest_distance_to_its_periodic_images_ang": 10.24}, "rVV10's_term_within_the_whole_eV": -0.28, "bader_charges_e": {"net_on_the_adsorbate's_atoms": -1.74, "at_its_closest_bonds_before_and_after": {"adsorbate Cl (which had bonds to 3 F)": [1.31, 0.27], "adsorbate F (which had bonds to 1 Cl)": [-0.37, -0.85], "surface Y (which had bonds to 5 O)": [2.18, 2.26]}}, "dipole_of_the_free_adsorbate_debye": 0.57, "shift_of_the_vacuum_level_on_adsorption_eV": 0.57, "moments_muB": {"free_adsorbate": 0.0, "clean_slab": 0.0, "slab_with_the_adsorbate": 2.0, "of_which_on_the_adsorbate_by_hirshfeld": 0.0, "largest_on_an_atom_of_the_slab": {"O": 0.69}}, "other_relaxed_structures": [{"binding": "It is split into ClF2 (bonded to the surface's Y) and F (bonded to the surface's Y). Within the adsorbate 1 Cl–F bond opened.", "energy_from_the_same_zero_eV": -4.69}], "structure": {"about": "In Å, from the slab's nearest atom, with z along the outward normal.", "cell_ang": [[14.966, 0.0, 0.0], [-7.483, 12.961, 0.0], [0.0, 0.0, 29.0]], "adsorbate": ["Cl 5.80 -1.68 1.83", "F 4.83 -0.11 1.78", "F 1.69 -1.15 1.03", "F 6.68 -3.36 1.66"], "nearest_atoms_of_the_slab": ["Y 0.00 0.00 0.00", "Y 2.01 -3.11 -0.20", "Y 3.88 0.35 -0.37", "Y 5.48 -3.36 -0.45", "O 0.22 -1.88 -1.07", "O 7.49 -2.34 -0.82", "O 3.85 -1.84 -0.79", "O 1.76 0.90 -1.06", "O 6.08 1.08 -0.68", "O 3.79 2.50 0.20", "O 6.11 -5.45 -1.05", "Y 9.56 -3.17 -0.31", "Y 7.92 -0.17 -0.52", "O 3.67 -4.47 0.19", "O -1.93 -1.06 0.44", "O 0.19 -4.44 0.25", "O 0.06 2.22 0.75"]}}, "orbital_levels_from_the_vacuum_eV": {"about": "A thin slab's edges differ from a thick crystal's, and may be those of either face. An empty level within 1.2 eV of the vacuum is left out.", "r²SCAN+rVV10": {"clean_slab_over_the_whole_zone": {"highest_filled": -5.7, "lowest_empty": -2.19}, "free_adsorbate": {"highest_filled": -8.42, "lowest_empty": -4.98}, "with_the_adsorbate_on_the_mesh": {"highest_filled": -6.24, "lowest_empty": -6.22, "shares_of_those_on_the_adsorbate": [0.0, 0.0]}}, "HSE06": {"clean_slab_over_the_whole_zone": {"highest_filled": -6.37, "lowest_empty": -1.99}, "free_adsorbate": {"highest_filled": -9.54, "lowest_empty": -4.42}, "with_the_adsorbate_on_the_mesh": {"highest_filled": -6.63, "lowest_empty": -6.57, "shares_of_those_on_the_adsorbate": [0.0, 0.0]}}}, "notes_on_the_results": {"doubts": ["In HSE06, the DFT code gave the warning gap_may_close for the slab with the adsorbate.", "With the adsorbate the slab has little or no gap in r²SCAN+rVV10, so the energy may depend more than usual on the cell, the mesh and the functional."]}, "runs_below": "They are those on the slab with its adsorbate, and any that ran out of memory. The references' had like inputs, and are left out with their warnings. The first steps were stopped after six on purpose, which the DFT code can call a failure.", "run_times": ["relaxations with a learned potential, and not DFT (124 atoms): 33 s on one shared H100.", "search for poses with the learned potential PET-MAD-S 1.6.0 and D3 (124 atoms): 1,097 s on 16 vCPUs (AMD EPYC).", "r²SCAN+rVV10 first steps from several poses in the DFT code, 4 runs (124 atoms): 418 to 1,218 s each on 8 vCPUs (AMD EPYC, Intel Xeon).", "r²SCAN+rVV10 relaxation, 6 runs (124 atoms): 321 to 1,121 s each on 8 vCPUs (AMD EPYC, Intel Xeon).", "r²SCAN+rVV10 single point, 4 runs (124 atoms): 321 to 1,041 s each on 16 vCPUs (AMD EPYC, Intel Xeon).", "r²SCAN+rVV10 relaxation, 2 runs (124 atoms): 485 to 712 s each on 16 vCPUs (Intel Xeon).", "rev-vdW-DF2 and RPBE single points (124 atoms): 572 s on 16 vCPUs (Intel Xeon).", "HSE06 single point (124 atoms): 2,852 s on 16 vCPUs (Intel Xeon).", "r²SCAN+rVV10 single point (124 atoms): 486 s on 32 vCPUs (AMD EPYC)."]}